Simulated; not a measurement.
{"formula": "KNaCoCl4", "space_group": "P2_1/m", "property": "Bader charges", "method": {"name": "r²SCAN+U+rVV10 (U = 2.3 eV on Co), with Bader's analysis of the density", "program": "our DFT code", "known_error": "In our tests on over 100 crystals, our DFT code's and VASP's mean charges of an element differed by 0.01 e in the median, and by about 0.3 e at most, in perchlorates, where our DFT code's match a calculation with all the electrons."}, "notes": ["A Bader charge is not an oxidation state: in a salt it's usually smaller, and in an alloy it also counts how the atoms share the space.", "Our own script averages the atoms' charges, and gives any maximum of the density on a bond between two like atoms of a non-metal or metalloid to those atoms.", "The remaining notes are on the crystal's structure and ground state.", "In our tests on five chlorides and bromides, the gap in r²SCAN with a U was up to 1.5 eV too narrow.", "r²SCAN+U+rVV10 can choose the wrong magnetic order, or give one to a crystal that really has none."], "structure": {"cell": {"a": 6.669, "b": 6.83, "c": 8.236, "beta": 107.2}, "sites": [["K", "2e", 0.2544, 0.25, 0.4434], ["Na", "2e", 0.2784, 0.25, 0.9442], ["Co", "2e", 0.7342, 0.25, 0.8233], ["Cl", "2e", 0.9248, 0.25, 0.637], ["Cl", "2e", 0.9525, 0.25, 0.0901], ["Cl", "4f", 0.4992, 0.4978, 0.2273]], "relaxed_in": "r²SCAN+U+rVV10 (U = 2.3 eV on Co)", "starting_structure": "a calculated one from the Alexandria database"}, "values": {"mean_charges_e": {"K": 0.87, "Na": 0.89, "Co": 1.2, "Cl": -0.74}, "mean_basin_volumes_Å3": {"K": 21.3, "Na": 9.8, "Co": 12.4, "Cl": 33.9}}, "ground_state": {"method": "r²SCAN+U+rVV10", "program": "our DFT code", "energy_above_hull_meV_per_atom": 41, "magnetic_order": "antiferromagnetic"}, "run_times": {"this_property": ["Our DFT code, r²SCAN+U+rVV10 single point with Bader charges (28 atoms, 63 k-points, spin-polarised): 65 s on 16 vCPUs (Intel Xeon)."]}}